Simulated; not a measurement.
{"formula": "Ag3ZnF8", "space_group": "Cm", "property": "altermagnetism and spin splitting", "method": {"name": "r²SCAN", "program": "dft", "known_error": "Its classing of a given order agreed with a second analysis for all 137 antiferromagnets in our tests, so it is as sure as the calculated order and structure."}, "notes": ["The remaining notes are on the crystal's structure and ground state.", "r²SCAN can choose the wrong magnetic order, or give one to a crystal that really has none."], "caution": "The crystal's structure or ground state is in some doubt; see the notes after the results.", "structure": {"cell": {"a": 14.073, "b": 4.165, "c": 7.075, "beta": 108.55}, "sites": [["Ag", "2a", 0, 0, 0], ["Ag", "2a", 0.1055, 0, 0.6001], ["Ag", "2a", 0.3161, 0, 0.0484], ["Zn", "2a", 0.4061, 0, 0.6266], ["F", "2a", 0.0684, 0, 0.3017], ["F", "2a", 0.141, 0, 0.8987], ["F", "2a", 0.2915, 0, 0.7294], ["F", "2a", 0.3327, 0, 0.3495], ["F", "2a", 0.4874, 0, 0.9628], ["F", "2a", 0.5428, 0, 0.5944], ["F", "2a", 0.8284, 0, 0.0483], ["F", "2a", 0.9277, 0, 0.6814]], "relaxed_in": "r²SCAN", "starting_structure": "a calculated one from the Alexandria database"}, "values": {"is_altermagnet": false, "largest_spin_moment_within_a_sphere_μB": 0.43}, "ground_state": {"method": "r²SCAN", "program": "dft", "energy_above_hull_meV_per_atom": 94, "magnetic_order": "antiferromagnetic"}, "notes_on_the_results": {"notes": ["In the calculated order, spins are opposed in half of the Ag1–Ag3 pairs at 3.42 Å and in none of the Ag2–Ag3 pairs at 3.59 Å. An element's sites are numbered as they come in the structure. The real crystal's pattern can be another.", "It isn't an altermagnet, since a translation takes one spin's atoms to the other's, which makes the two spins' bands the same at every k-point. None of the orders that were searched is one.", "The remaining notes are on the crystal's structure and ground state.", "Without a U, the gap in r²SCAN of a compound with moments on an open d shell can be several times too narrow."]}}